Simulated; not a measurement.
{"formula": "C20H40CuN6O8", "space_group": "P-1", "property": "refractive index and optical absorption", "method": {"name": "r²SCAN+rVV10 by independent particles, moved to HSE06's gap, without excitons, local fields, phonons or spin–orbit coupling", "program": "dft", "known_error": "We have no test on magnets, and in our tests on 54 other crystals with direct gaps over 1.2 eV, it missed the refractive index measured below the gap by 3% on average."}, "notes": ["The onsets share the error of HSE06's gap. In our tests on nine magnetic oxides of copper, HSE06's gap was always wider than the measured one, by 1.4 eV on average.", "Coordinates of k are in the reciprocal axes of the conventional cell.", "The remaining notes are on the crystal's structure and ground state.", "r²SCAN binds monovalent Cu in oxides too weakly against divalent Cu and the metal, by about 0.1 eV for each Cu atom in our test against measurement. So it makes Cu₂O unstable against CuO and Cu, though the real one is stable.", "Without a U, the gap in r²SCAN+rVV10 of a compound with moments on an open d shell can be several times too narrow.", "r²SCAN+rVV10 can choose the wrong magnetic order, or give one to a crystal that really has none."], "caution": "Some of these results are doubtful; see the notes after them.", "structure": {"cell": {"a": 6.025, "b": 8.441, "c": 13.17, "alpha": 73.23, "beta": 83.9, "gamma": 70.43}, "sites": [["N", "2i", 0.0393, 0.2339, 0.9839], ["N", "2i", 0.3339, 0.8596, 0.0503], ["N", "2i", 0.4836, 0.3056, 0.6253], ["H", "2i", -0.0552, 0.8569, 0.4345], ["H", "2i", 0.0684, 0.9147, 0.8006], ["H", "2i", 0.0982, 0.5383, 0.7651], ["H", "2i", 0.129, 0.2286, 0.047], ["H", "2i", 0.1259, 0.2718, 0.9143], ["H", "2i", 0.1181, 0.8016, 0.6124], ["H", "2i", 0.1936, 0.503, 0.0526], ["H", "2i", 0.2019, 0.3878, 0.5258], ["H", "2i", 0.2719, 0.3803, 0.7234], ["H", "2i", 0.2094, 0.7846, 0.2879], ["H", "2i", 0.2817, 0.9725, 0.815], ["H", "2i", 0.2741, 0.6534, 0.942], ["H", "2i", 0.2569, 0.6627, 0.1721], ["H", "2i", 0.2387, 0.4164, 0.3348], ["H", "2i", 0.2876, 0.0977, 0.401], ["H", "2i", 0.3808, 0.9073, 0.1047], ["H", "2i", 0.4457, 0.8694, 0.9866], ["H", "2i", 0.4296, 0.9525, 0.6587], ["H", "2i", 0.5222, 0.5873, 0.103], ["H", "2i", 0.4789, 0.6332, 0.7252], ["Cu", "1a", 0, 0, 0], ["C", "2i", 0.1331, 0.8026, 0.4475], ["C", "2i", 0.1982, 0.6373, 0.0221], ["C", "2i", 0.2293, 0.7739, 0.5449], ["C", "2i", 0.2833, 0.1647, 0.2316], ["C", "2i", 0.2826, 0.7616, 0.3645], ["C", "2i", 0.3413, 0.6761, 0.0941], ["C", "2i", 0.3926, 0.3315, 0.5315], ["C", "2i", 0.3953, 0.1448, 0.3346], ["C", "2i", 0.414, 0.3188, 0.3414], ["C", "2i", 0.4732, 0.7063, 0.5565], ["O", "2i", 0.0639, 0.2385, 0.2216], ["O", "2i", 0.1089, 0.011, 0.812], ["O", "2i", 0.1518, 0.4121, 0.7775], ["O", "2i", 0.4162, 0.1079, 0.1599]], "relaxed_in": "r²SCAN+rVV10", "starting_structure": "a measured one from the Crystallography Open Database"}, "values": {"refractive_index_at_long_wavelengths": 1.61, "electronic_permittivity": 2.59, "refractive_index_at_589_nm": 1.63, "refractive_index_at_589_nm_by_polarisation": {"at 23° from b": 1.52, "at 5° from c": 1.67, "nearly perpendicular to the bc plane": 1.68}, "birefringence_at_long_wavelengths": 0.154, "birefringence_at_589_nm": 0.163, "abbe_number": 53, "onset_of_direct_absorption_at_1_per_μm_eV": 6.19, "onset_above_band_gap_eV": 2.15, "onset_of_direct_absorption_at_10_per_μm_eV": 6.53, "direct_absorption_at_589_nm_per_μm": 0, "efficiency_of_an_ideal_solar_cell_0.5_μm_thick_by_direct_absorption_percent": 0.0}, "ground_state": {"method": "r²SCAN+rVV10", "program": "dft", "energy_above_hull_meV_per_atom": 113, "magnetic_order": "ferromagnetic", "kind_of_order_is_decided_in_this_method": false}, "notes_on_the_results": {"notes": ["Every transition is moved up by 2.23 eV, which makes the least direct gap 4.28 eV, as in HSE06. The band gap in HSE06 is 4.04 eV, and without a phonon or the flip of a spin nothing is absorbed between the two.", "The transition across r²SCAN+rVV10's least direct gap, at the zone-boundary point k = (0.5, 0.5, 0.5), is forbidden or nearly so: its Kane energy 2|p|²/m is under 0.01 eV. The first transition at that point whose mean Kane energy is 1 eV or more lies 2.55 eV higher.", "Direct absorption that is under 1 per μm, but can still matter in a thick piece, begins at the least direct gap of 4.28 eV.", "Some polarisation reaches 1 per μm at 5.67 eV, and at 6.50 eV all of them do, a spread of 0.83 eV. The first polarisation lies at 32° from b and the last at 31° from c, 77° apart. In between, the strongest absorption falls back to 0.38 per μm, at 5.88 eV.", "Up to 11 eV, the mean ε₂, smoothed by 0.1 eV, has peaks of 2.8 at 7.2 eV, 2.2 at 7.8 eV and 1.8 at 8.9 eV.", "The shift exceeds the gap that it corrects, so the strength of the absorption near the edge is uncertain. Where that absorption is strong, the index is uncertain too, even at long wavelengths. In a magnet one shift for all transitions is crude, and those within an ion's own shell, which colour many such crystals, are missing. Local fields, which are strong in a molecule or a molecular ion, would lower the index most along its bonds, and can halve the birefringence, though they hardly changed a carbonate's.", "The remaining notes are on the crystal's structure and ground state.", "Its volume ends 8% smaller than in the measured structure from which it began. The calculation leaves out thermal and zero-point expansion.", "The magnetic order is undecided, since the lowest states are too close to rank with confidence.", "The gap depends on the order: in r²SCAN+rVV10 and on the same k-points, another state, with opposed spins and no net moment, has a gap that is 0.09 eV wider."]}, "run_times": {"this_property": ["HSE06 single point with band energies (75 atoms, 18 k-points, bands at 6 k-points, spin-polarised): 2.1 min on 32 vCPUs (Intel Xeon).", "r²SCAN+rVV10 single point with independent-particle optics (75 atoms, 90 k-points, 270 bands, k·p interpolation between the k-points, spin-polarised): 7.4 min on 16 vCPUs (Intel Xeon).", "r²SCAN+rVV10 single point with independent-particle optics (75 atoms, 90 k-points, 1 k-point for the optics, 93 empty bands, spin-polarised): 3.4 min on 16 vCPUs (Intel Xeon).", "Together these used 4.0 vCPU-hours."]}}